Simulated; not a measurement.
{"formula": "Sr0.25Ba0.75WO4", "space_group": "I4_1/a", "property": "random alloy", "of": {"alloy": "Sr1-xBaxWO4", "x": 0.75}, "method": {"name": "r²SCAN on a special quasirandom cell of 120 atoms, at 0 K and without the entropy of mixing; the gap is HSE06's without spin–orbit coupling, self-consistent on one k-point, plus what a dense mesh adds in the end members, and with degenerate band edges averaged", "program": "The DFT code, and icet 4.0 for the arrangement", "known_error": "In our tests on 35 oxides of early transition metals to which it gave over 4 eV, HSE06's gap was always wider than the measured one, mostly an edge of absorption, by 1.0 eV on average; in 15 alloys, mostly of tetrahedral semiconductors, its bowing was 0.2 eV off on average."}, "notes": ["A point with no name holds a band edge of an end member, and in the alloy may lie on a valley's slope.", "The gap with spin–orbit coupling is HSE06's, less the 0.05 eV that the coupling takes from the end members' gaps in r²SCAN, in proportion.", "In our tests two codes' mixing energies differed by up to 1.3 meV per atom, which here would be 0.04 eV in the interaction parameter.", "The distances are means over each shared site's 8 nearest atoms.", "The formation energy is relative to bcc Ba, fcc Sr (ferromagnetic in r²SCAN, unlike the real metal; the moments lower it by about 8 meV per atom), bcc W and O₂ molecules.", "Our list of phases has no other structure of this formula, so none was compared.", "Coordinates of k are in the reciprocal axes of the conventional cell."], "caution": "Some of these results are doubtful; see the notes after them.", "values": {"band_gap_eV": 6.29, "band_gap_with_spin_orbit_eV": 6.24, "gap_type": null, "valence_top_at": "Γ", "conduction_bottom_at": "zone-boundary point k = (0, 0, 1)", "least_direct_gap_eV": 6.31, "gaps_to_the_conduction_edge_at_other_points_eV": {"near k = (0.36, 0.54, 0)": 6.37, "near k = (0.3, 0.06, 1)": 6.53}, "bowing_at_this_x_eV": 0.07, "end_members_gaps_in_this_structure_eV": {"SrWO4": 6.07, "BaWO4": 6.34}, "mixing_energy_meV_per_atom": 5.0, "interaction_parameter_eV_per_shared_site": 0.161, "formation_energy_eV_per_atom": -2.874, "density_g_per_cm3": 6.34, "volume_Å3_per_atom": 16.28, "volume_above_vegards_law_percent": 0.1, "mean_nearest_neighbour_distances_Å": {"Sr–O": 2.65, "Ba–O": 2.75}}, "structure": {"origin_choice": 2, "cell": {"a": 5.59, "c": 12.505}, "sites": [[{"Sr": 0.25, "Ba": 0.75}, "4a", 0, 0.25, 0.125], ["W", "4b", 0, 0.25, 0.625], ["O", "16f", 0.1291, 0.0187, 0.7045]], "relaxed_in": "r²SCAN", "starting_structure": "one between the relaxed SrWO4 and BaWO4, both begun in the structure of SrWO4, which is a calculated one from the Materials Project"}, "ground_state": {"method": "r²SCAN", "program": "dft", "energy_above_hull_meV_per_atom": 5}, "notes_on_the_results": {"notes": ["The direct and indirect gaps are too close to tell which is the smaller.", "The bowing is of the gap from Γ to zone-boundary point k = (0, 0, 1), which is 6.18 eV in SrWO4 and 6.34 in BaWO4.", "The structure is the supercell's average, in SrWO4's symmetry, and the atoms lie up to 0.15 Å from its sites. A learned potential took the relaxation's first steps, and DFT finished it."]}, "run_times": {"this_property": ["r²SCAN single point, 7 runs (12 atoms): from 3 s (32 k-points) to 10 s (80 k-points) on 4 vCPUs (AMD EPYC), summing to 52 s.", "r²SCAN relaxation, 2 runs (12 atoms, 5 steps): 6 s (75 k-points) and 9 s (4×4×4 k-mesh) on 4 vCPUs (AMD EPYC).", "r²SCAN relaxation (120 atoms, 2×2×2 k-mesh, 4 steps): 1.7 min on 16 vCPUs (AMD EPYC).", "r²SCAN single point with band energies, 6 runs (12 atoms): from 6 s (75 k-points, bands at 3 k-points) to 12 s (75 k-points, bands at 49 k-points) on 4 vCPUs (AMD EPYC), summing to 50 s.", "r²SCAN single point with band energies (120 atoms, 1 k-point, bands at 8 k-points): 56 s on 16 vCPUs (AMD EPYC).", "r²SCAN+SOC single point with band energies, 3 runs (12 atoms): from 7 s (32 k-points, bands at 6 k-points) to 13 s (10 k-points, bands at 4 k-points) on 4 vCPUs (AMD EPYC), summing to 31 s.", "The learned potential PET-MAD, first guess at the structure, which DFT may not use (12 atoms): 15 s on 4 vCPUs (AMD EPYC).", "The learned potential PET-MAD, relaxations of the shaken end members, with the choice of their supercell (120 atoms): 71 s on 4 vCPUs (AMD EPYC).", "HSE06 single point with band energies, 4 runs (12 atoms, bands at 4 k-points): from 11 s (32 k-points) to 19 s (10 k-points) on 16 vCPUs (AMD EPYC), summing to 60 s.", "icet and the learned potential PET-MAD, search for a special quasirandom structure, and its relaxation to start DFT from (120 atoms): 69 s on 4 vCPUs (AMD EPYC).", "HSE06 single point with unfolded bands (120 atoms, 1 k-point, bands at 4 k-points): 63 min on 16 vCPUs (AMD EPYC).", "Together these used 18 vCPU-hours.", "Of these, the runs added for a random alloy's supercell (methods run: r²SCAN, a learned potential, HSE06, r²SCAN+SOC) used 18 vCPU-hours.", "A calculation may also rest on runs that weren't added for it.", "Its runs, timed or not, include those on its pure end members."]}}